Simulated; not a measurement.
{"series": "direct exchange between the top two layers, as the strain changes (dopant: Ge; crystal: Si; face: (001)-2×1; cover: H)", "what_changes": "the strain", "about": "These values are gathered from the members' own records, and the series may have further members that aren't given here. A pair of members is compared in the methods that have both. The methods disagree on it if two put it in opposite orders, each by more than any stated margin, and it's otherwise too close to tell if one is within that margin. Signs are counted likewise. A percentage is null where the mean size is within the margin. Agreement between methods doesn't show that they're right.", "quantities": [{"quantity": "the barrier from the lowest earlier minimum on the surface to the saddle, in eV", "methods_and_checks": ["Plane-wave PAW DFT on slabs in the DFT code, with no zero-point terms. A learned potential proposed the structures, r²SCAN+rVV10 converged them, and any other method is a single point on those. This sort of step hasn't been checked against measurements. Where 17 of our saddles' energies from the gas were set against experiments, mostly for small molecules on silicon and metals, r²SCAN+rVV10 was off by 0.38 eV on average (70% of their mean size), and too low in 16. On the same structures the error was 0.30 eV (55%) in rev-vdW-DF2, 0.28 eV (51%) in RPBE. RPBE has no dispersion term, so can put a state that dispersion binds, as it does a large adsorbed molecule, far too high. The methods' agreement is therefore also counted without it. A value “on a cluster” is a hybrid's on the slab, corrected to the named method on a cluster that is cut from it, and so isn't independent of that hybrid's."], "members": [{"member": "strained by −3.0% in its plane", "r²SCAN+rVV10": 3.37, "HSE06-D3(BJ)": 3.41, "rev-vdW-DF2": 3.0, "RPBE": 2.98, "ωB97M-V on a cluster": 3.59}, {"member": "strained by −1.5% in its plane", "note": "Its own record lists a doubt. The program warned of one of its states in rev-vdW-DF2 and RPBE.", "r²SCAN+rVV10": 3.43, "HSE06-D3(BJ)": 3.59, "rev-vdW-DF2": 3.23, "RPBE": 3.18}, {"member": "none", "note": "Its own record lists a doubt. In one of its states a bare dimer is flat, and the methods disagree on what that costs.", "r²SCAN+rVV10": 3.59, "HSE06-D3(BJ)": 3.71, "rev-vdW-DF2": 3.42, "RPBE": 3.43}, {"member": "strained by +1.5% in its plane", "note": "Its own record lists a doubt. In one of its states a bare dimer is flat, and the methods disagree on what that costs.", "r²SCAN+rVV10": 3.67, "HSE06-D3(BJ)": 3.78, "rev-vdW-DF2": 3.5, "RPBE": 3.51}, {"member": "strained by +3.0% in its plane", "r²SCAN+rVV10": 3.64, "HSE06-D3(BJ)": 3.65, "rev-vdW-DF2": 3.24, "RPBE": 3.34, "ωB97M-V on a cluster": 4.0}], "agreement": {"margin": 0.03, "all methods but RPBE and ωB97M-V on a cluster": {"on_each_member's_sign": {"agree": 5, "disagree": 0}, "on_each_pair's_order": {"agree": 7, "disagree": 1, "too_close_to_tell": 2}}, "all methods": {"on_each_member's_sign": {"agree": 5, "disagree": 0}, "on_each_pair's_order": {"agree": 7, "disagree": 1, "too_close_to_tell": 2}}, "HSE06-D3(BJ) against r²SCAN+rVV10": {"on_each_member's_sign": {"agree": 5, "disagree": 0}, "on_each_pair's_order": {"agree": 8, "disagree": 1, "too_close_to_tell": 1}, "mean_difference": 0.088, "mean_absolute_difference_as_percent_of_the_mean_size": 2.5, "mean_absolute_difference_in_changes_between_members_as_percent_of_their_mean_size": 46.9}, "rev-vdW-DF2 against r²SCAN+rVV10": {"on_each_member's_sign": {"agree": 5, "disagree": 0}, "on_each_pair's_order": {"agree": 7, "disagree": 1, "too_close_to_tell": 2}, "mean_difference": -0.262, "mean_absolute_difference_as_percent_of_the_mean_size": 7.4, "mean_absolute_difference_in_changes_between_members_as_percent_of_their_mean_size": 81.5}, "RPBE against r²SCAN+rVV10": {"on_each_member's_sign": {"agree": 5, "disagree": 0}, "on_each_pair's_order": {"agree": 8, "disagree": 1, "too_close_to_tell": 1}, "mean_difference": -0.252, "mean_absolute_difference_as_percent_of_the_mean_size": 7.1, "mean_absolute_difference_in_changes_between_members_as_percent_of_their_mean_size": 74.1}, "ωB97M-V on a cluster against r²SCAN+rVV10": {"on_each_member's_sign": {"agree": 2, "disagree": 0}, "on_each_pair's_order": {"agree": 1, "disagree": 0}, "mean_difference": 0.29, "mean_absolute_difference_as_percent_of_the_mean_size": 8.3, "mean_absolute_difference_in_changes_between_members_as_percent_of_their_mean_size": 51.9}}}, {"quantity": "the largest rise on the whole way from the reactants to the products, any desorption included, in eV", "methods_and_checks": ["Plane-wave PAW DFT on slabs in the DFT code, with no zero-point terms. A learned potential proposed the structures, r²SCAN+rVV10 converged them, and any other method is a single point on those. This sort of step hasn't been checked against measurements. Where 17 of our saddles' energies from the gas were set against experiments, mostly for small molecules on silicon and metals, r²SCAN+rVV10 was off by 0.38 eV on average (70% of their mean size), and too low in 16. On the same structures the error was 0.30 eV (55%) in rev-vdW-DF2, 0.28 eV (51%) in RPBE. RPBE has no dispersion term, so can put a state that dispersion binds, as it does a large adsorbed molecule, far too high. The methods' agreement is therefore also counted without it. A value “on a cluster” is a hybrid's on the slab, corrected to the named method on a cluster that is cut from it, and so isn't independent of that hybrid's."], "members": [{"member": "strained by −3.0% in its plane", "r²SCAN+rVV10": 3.37, "HSE06-D3(BJ)": 3.41, "rev-vdW-DF2": 3.0, "RPBE": 2.98, "ωB97M-V on a cluster": 3.59}, {"member": "strained by −1.5% in its plane", "note": "Its own record lists a doubt. The program warned of one of its states in rev-vdW-DF2 and RPBE.", "r²SCAN+rVV10": 3.43, "HSE06-D3(BJ)": 3.59, "rev-vdW-DF2": 3.23, "RPBE": 3.18}, {"member": "none", "note": "Its own record lists a doubt. In one of its states a bare dimer is flat, and the methods disagree on what that costs.", "r²SCAN+rVV10": 3.59, "HSE06-D3(BJ)": 3.71, "rev-vdW-DF2": 3.42, "RPBE": 3.43}, {"member": "strained by +1.5% in its plane", "note": "Its own record lists a doubt. In one of its states a bare dimer is flat, and the methods disagree on what that costs.", "r²SCAN+rVV10": 3.67, "HSE06-D3(BJ)": 3.78, "rev-vdW-DF2": 3.5, "RPBE": 3.51}, {"member": "strained by +3.0% in its plane", "r²SCAN+rVV10": 3.64, "HSE06-D3(BJ)": 3.65, "rev-vdW-DF2": 3.24, "RPBE": 3.34, "ωB97M-V on a cluster": 4.0}], "agreement": {"margin": 0.03, "all methods but RPBE and ωB97M-V on a cluster": {"on_each_member's_sign": {"agree": 5, "disagree": 0}, "on_each_pair's_order": {"agree": 7, "disagree": 1, "too_close_to_tell": 2}}, "all methods": {"on_each_member's_sign": {"agree": 5, "disagree": 0}, "on_each_pair's_order": {"agree": 7, "disagree": 1, "too_close_to_tell": 2}}, "HSE06-D3(BJ) against r²SCAN+rVV10": {"on_each_member's_sign": {"agree": 5, "disagree": 0}, "on_each_pair's_order": {"agree": 8, "disagree": 1, "too_close_to_tell": 1}, "mean_difference": 0.088, "mean_absolute_difference_as_percent_of_the_mean_size": 2.5, "mean_absolute_difference_in_changes_between_members_as_percent_of_their_mean_size": 46.9}, "rev-vdW-DF2 against r²SCAN+rVV10": {"on_each_member's_sign": {"agree": 5, "disagree": 0}, "on_each_pair's_order": {"agree": 7, "disagree": 1, "too_close_to_tell": 2}, "mean_difference": -0.262, "mean_absolute_difference_as_percent_of_the_mean_size": 7.4, "mean_absolute_difference_in_changes_between_members_as_percent_of_their_mean_size": 81.5}, "RPBE against r²SCAN+rVV10": {"on_each_member's_sign": {"agree": 5, "disagree": 0}, "on_each_pair's_order": {"agree": 8, "disagree": 1, "too_close_to_tell": 1}, "mean_difference": -0.252, "mean_absolute_difference_as_percent_of_the_mean_size": 7.1, "mean_absolute_difference_in_changes_between_members_as_percent_of_their_mean_size": 74.1}, "ωB97M-V on a cluster against r²SCAN+rVV10": {"on_each_member's_sign": {"agree": 2, "disagree": 0}, "on_each_pair's_order": {"agree": 1, "disagree": 0}, "mean_difference": 0.29, "mean_absolute_difference_as_percent_of_the_mean_size": 8.3, "mean_absolute_difference_in_changes_between_members_as_percent_of_their_mean_size": 51.9}}}, {"quantity": "the reaction energy, in eV", "methods_and_checks": ["Plane-wave PAW DFT on slabs in the DFT code, with no zero-point terms. A learned potential proposed the structures, r²SCAN+rVV10 converged them, and any other method is a single point on those. This sort of step hasn't been checked against measurements. Where 17 of our saddles' energies from the gas were set against experiments, mostly for small molecules on silicon and metals, r²SCAN+rVV10 was off by 0.38 eV on average (70% of their mean size), and too low in 16. On the same structures the error was 0.30 eV (55%) in rev-vdW-DF2, 0.28 eV (51%) in RPBE. RPBE has no dispersion term, so can put a state that dispersion binds, as it does a large adsorbed molecule, far too high. The methods' agreement is therefore also counted without it. A value “on a cluster” is a hybrid's on the slab, corrected to the named method on a cluster that is cut from it, and so isn't independent of that hybrid's."], "members": [{"member": "strained by −3.0% in its plane", "r²SCAN+rVV10": 0.09, "HSE06-D3(BJ)": 0.08, "rev-vdW-DF2": 0.08, "RPBE": 0.06, "ωB97M-V on a cluster": 0.12}, {"member": "strained by −1.5% in its plane", "note": "Its own record lists a doubt.", "r²SCAN+rVV10": 0.1, "HSE06-D3(BJ)": 0.09, "rev-vdW-DF2": 0.09, "RPBE": 0.08, "ωB97M-V on a cluster": 0.13}, {"member": "none", "note": "Its own record lists a doubt. In one of its states a bare dimer is flat, and the methods disagree on what that costs.", "r²SCAN+rVV10": 0.11, "HSE06-D3(BJ)": 0.1, "rev-vdW-DF2": 0.1, "RPBE": 0.09, "ωB97M-V on a cluster": 0.14}, {"member": "strained by +1.5% in its plane", "note": "Its own record lists a doubt. In one of its states a bare dimer is flat, and the methods disagree on what that costs.", "r²SCAN+rVV10": 0.12, "HSE06-D3(BJ)": 0.11, "rev-vdW-DF2": 0.11, "RPBE": 0.1, "ωB97M-V on a cluster": 0.15}, {"member": "strained by +3.0% in its plane", "r²SCAN+rVV10": 0.13, "HSE06-D3(BJ)": 0.12, "rev-vdW-DF2": 0.12, "RPBE": 0.11, "ωB97M-V on a cluster": 0.16}], "agreement": {"margin": 0.03, "all methods but RPBE and ωB97M-V on a cluster": {"on_each_member's_sign": {"agree": 5, "disagree": 0}, "on_each_pair's_order": {"agree": 1, "disagree": 0, "too_close_to_tell": 9}}, "all methods": {"on_each_member's_sign": {"agree": 5, "disagree": 0}, "on_each_pair's_order": {"agree": 1, "disagree": 0, "too_close_to_tell": 9}}, "HSE06-D3(BJ) against r²SCAN+rVV10": {"on_each_member's_sign": {"agree": 5, "disagree": 0}, "on_each_pair's_order": {"agree": 1, "disagree": 0, "too_close_to_tell": 9}, "mean_difference": -0.01, "mean_absolute_difference_as_percent_of_the_mean_size": 9.1, "mean_absolute_difference_in_changes_between_members_as_percent_of_their_mean_size": null}, "rev-vdW-DF2 against r²SCAN+rVV10": {"on_each_member's_sign": {"agree": 5, "disagree": 0}, "on_each_pair's_order": {"agree": 1, "disagree": 0, "too_close_to_tell": 9}, "mean_difference": -0.01, "mean_absolute_difference_as_percent_of_the_mean_size": 9.1, "mean_absolute_difference_in_changes_between_members_as_percent_of_their_mean_size": null}, "RPBE against r²SCAN+rVV10": {"on_each_member's_sign": {"agree": 5, "disagree": 0}, "on_each_pair's_order": {"agree": 1, "disagree": 0, "too_close_to_tell": 9}, "mean_difference": -0.022, "mean_absolute_difference_as_percent_of_the_mean_size": 20.0, "mean_absolute_difference_in_changes_between_members_as_percent_of_their_mean_size": null}, "ωB97M-V on a cluster against r²SCAN+rVV10": {"on_each_member's_sign": {"agree": 5, "disagree": 0}, "on_each_pair's_order": {"agree": 1, "disagree": 0, "too_close_to_tell": 9}, "mean_difference": 0.03, "mean_absolute_difference_as_percent_of_the_mean_size": 27.3, "mean_absolute_difference_in_changes_between_members_as_percent_of_their_mean_size": null}}}]}